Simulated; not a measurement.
{"formula": "Y2RuIn8", "space_group": "P4/mmm", "property": "orbital make-up of the electronic states", "method": {"name": "r²SCAN, with Löwdin's projections of the states", "program": "our DFT code", "known_error": "In our tests on 61 crystals, our DFT code and VASP agreed within 0.05 eV on a centre and 1 point on a share nine times in ten, but another choice of orbitals often changes a share by 10 to 60% of itself, and typically moves a centre by 0.1 eV, or by 0.3 for an early metal's d and 0.7 for a metal's p."}, "notes": ["Our DFT code projects the states on free atoms' orbitals, made orthogonal by Löwdin's method, and our own script averages over energy, so counts and shares are approximate.", "A shell's centre is the mean energy of the middle 80% of its filled states, over all its element's atoms, and its marks are the means around their 10% and 90% points. Its count includes its share of the bonds, so a formally empty shell has one too.", "Energies are from the Fermi level, and states are counted down to −12 eV, or −17 for Y 4d, In 5s and In 5p. A shell may have gaps between its marks, so its centre is a mean and needn't be a level. Weight in a distant band can pull a mark far out, and the centre too.", "Densities of states are of both spins, and are converged to about 5%, except beside narrow peaks and in dips. Those at the Fermi level are averaged over about 0.1 eV, so beside a steep edge they take in its tail.", "The rest of the states lies in shells that aren't named, such as most elements' outer s, or in no orbital, as between the atoms. Most metals' empty p shells aren't projected on, so their neighbours' counts and shares take in part of that weight.", "The d shell of Y is wide enough to take in part of the neighbours' states, so its weight in the filled states and at the Fermi level can be too high.", "These states are calculated without spin–orbit coupling, which would split In 5p."], "structure": {"cell": {"a": 4.606, "c": 12.167}, "sites": [["Y", "2g", 0, 0, 0.308], ["Ru", "1a", 0, 0, 0], ["In", "2e", 0, 0.5, 0.5], ["In", "2h", 0.5, 0.5, 0.3079], ["In", "4i", 0, 0.5, 0.1215]], "relaxed_in": "r²SCAN", "starting_structure": "a calculated one from the Alexandria database"}, "values": {"filled_shells": {"Y 4d": {"electrons_per_atom": 2.4, "centre_eV": -2.24, "lower_mark_eV": -5.9, "upper_mark_eV": -0.4}, "Ru 4d": {"electrons_per_atom": 7.6, "centre_eV": -1.85, "lower_mark_eV": -3.8, "upper_mark_eV": -0.7}, "In 5s": {"electrons_per_atom": 1.1, "centre_eV": -5.71, "lower_mark_eV": -8.5, "upper_mark_eV": -2.4}, "In 5p": {"electrons_per_atom": 1.9, "centre_eV": -3.19, "lower_mark_eV": -7.3, "upper_mark_eV": -0.8}}, "states_at_the_fermi_level_per_eV_per_atom": 0.34, "mean_states_per_eV_per_atom_in_ranges_from_the_fermi_level": {"−1.5 to 0 eV": 0.57, "−0.3 to 0 eV": 0.35, "0 to 0.3 eV": 0.36, "0 to 1.5 eV": 0.41}, "shares_at_the_fermi_level_percent": {"In 5p": 45, "Y 4d": 24, "Ru 4d": 17, "In 5s": 11, "the rest": 3}, "states_at_the_fermi_level_per_eV_per_atom_of_its_element": {"Y 4d": 0.44, "Ru 4d": 0.62, "In 5s": 0.052, "In 5p": 0.21}}, "ground_state": {"method": "r²SCAN", "program": "our DFT code", "energy_above_hull_meV_per_atom": 0, "magnetic_order": "none"}, "notes_on_the_results": {"notes": ["Within 1.5 eV of the Fermi level the density of states, per eV and atom and averaged over about 0.1 eV, is highest (0.76) at −1.25 eV. Within 1.5 eV of the Fermi level it is lowest (0.32) at +0.05 eV."]}, "run_times": {"this_property": ["Our DFT code, r²SCAN single point with density of states (11 atoms, 192 k-points, 1,176-point k-mesh for the density of states): 22 s on 16 vCPUs (AMD EPYC)."]}}